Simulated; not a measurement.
{"formula": "CsAgBiBr6", "space_group": "C2", "property": "electric field gradients and quadrupole couplings", "method": {"name": "r²SCAN+rVV10", "program": "dft", "known_error": "In our tests on 74 crystals, none a known magnet or with a U, 83 quadrupole couplings lay typically 10% from the measured ones, but small ones can be far off, and in four salts with nearly degenerate d orbitals Fe's Mössbauer splittings were mostly 1.6 to 3 times too large."}, "notes": ["The gradients are for atoms at rest. Vzz is the tensor's principal value of largest size. A coupling is the size of eQVzz/h, for the isotope's tabulated quadrupole moment Q (Stone, IAEA, INDC(NDS)-0833, 2021, and for Bi arXiv:2503.19488). A site's number counts its element's sites in the structure's order. The gradients are calculated with harder PAW data than usual, which can change the gradients at elements other than Bi by about a tenth.", "Spin–orbit coupling is left out, which can move the gradients at and beside Bi. In our tests it moved some heavy elements' by next to nothing, and Bi's in Bi₂Se₃ by over half.", "The gradients are those of the magnetic state, whose order, uneven filling of the orbitals or slight distortion can give a site a gradient or an asymmetry that the structure's symmetry forbids. Where it makes a site's atoms differ, the largest is given. An NQR line leaves out the hyperfine field of that order, which would split it.", "The remaining notes are on the crystal's structure and ground state.", "Without a U, the gap in r²SCAN+rVV10 of a compound with moments on an open d shell can be several times too narrow.", "r²SCAN+rVV10 can choose the wrong magnetic order, or give one to a crystal that really has none."], "caution": "Some of these results are doubtful; see the notes after them.", "values": {"sites": {"Cs": {"Vzz_1e21_V_per_m2": -3.33, "asymmetry": 0.04, "isotope": "133Cs", "quadrupole_coupling_size_MHz": 0.276, "highest_NQR_line_MHz": 0.059}, "Ag": {"Vzz_1e21_V_per_m2": -4.99, "asymmetry": 0.07}, "Bi": {"Vzz_1e21_V_per_m2": 13.0, "asymmetry": 0.75, "Vzz_axis": "towards a neighbouring Br", "isotope": "209Bi", "quadrupole_coupling_size_MHz": 133, "highest_NQR_line_MHz": 21.1}, "Br1": {"Vzz_1e21_V_per_m2": -24.4, "asymmetry": 0.98, "isotope": "79Br", "quadrupole_coupling_size_MHz": 182, "highest_NQR_line_MHz": 105}, "Br2": {"Vzz_1e21_V_per_m2": 24.4, "asymmetry": 0.16, "isotope": "79Br", "quadrupole_coupling_size_MHz": 182, "highest_NQR_line_MHz": 91.3}, "Br3": {"Vzz_1e21_V_per_m2": -27.5, "asymmetry": 0.64, "isotope": "79Br", "quadrupole_coupling_size_MHz": 205, "highest_NQR_line_MHz": 109}}}, "structure": {"cell": {"a": 7.554, "b": 12.047, "c": 7.843, "beta": 94.76}, "sites": [["Cs", "2a", 0, 0, 0], ["Ag", "2b", 0, 0.3124, 0.5], ["Bi", "2b", 0, 0.657, 0.5], ["Br", "4c", 0.1185, 0.465, 0.7141], ["Br", "4c", 0.1866, 0.793, 0.7373], ["Br", "4c", 0.1828, 0.1625, 0.682]], "relaxed_in": "r²SCAN+rVV10", "starting_structure": "a calculated one from the Alexandria database"}, "ground_state": {"method": "r²SCAN+rVV10", "program": "dft", "energy_above_hull_meV_per_atom": 82, "magnetic_order": "antiferromagnetic"}, "notes_on_the_results": {"notes": ["By Löwdin's projections, Bi's p orbital along the axis of Vzz holds 0.65 electrons, and the two across it 0.68 each on average. These counts move charge from anions to cations, so they compare only between sites with like neighbours, and to about 0.03 electron. In our tests an imbalance of under 0.2 electron followed the gradient poorly.", "Where the asymmetry is near 1, Vzz's sign and axis say little."]}, "run_times": {"this_property": ["r²SCAN+rVV10 single point with electric field gradients (18 atoms, 72 k-points, spin-polarised, 800 eV cutoff): 6.3 min on 16 vCPUs (Intel Xeon).", "r²SCAN+rVV10 single point (18 atoms, 72 k-points, spin-polarised): 1.8 min on 16 vCPUs (Intel Xeon).", "Together these used 2.2 vCPU-hours."]}}